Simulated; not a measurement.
{"formula": "CrSe", "space_group": "P6_3/mmc", "property": "optical response and colour of a metal", "method": {"name": "r²SCAN", "program": "dft", "known_error": "In our tests on 21 metals, its reflectance near 633 nm missed the measured one by 4 percentage points in the median, but by 19 to 28 in copper, TiN and AuAl₂, and in an earlier test by 38 in VN."}, "notes": ["The spectrum is that of independent particles, without local fields or spin–orbit coupling. The free electrons' damping isn't calculated, but taken as 0.1 eV. The transitions between bands are smeared by 0.1 eV, and their lifetimes, which would smooth peaks and dips, are left out.", "A reflectance is a flat surface's at normal incidence, and the colour is that of its mirror reflection in daylight. They and ε are means over polarisations. The film is free-standing and has that mean ε, and the sunlight is AM1.5G. The sphere is far smaller than the wavelength, and a value for a range is a mean over photon energy. The dip is the lowest clear local minimum from 390 to 750 nm, and its place is only rough.", "These are the figures of the magnetic order that is given, and can change much with that order. The plasma energy and colour can be far off if the moments are false.", "The lowest plasmon is taken as the first energy at which ε₁ rises through zero with an ε₂ under 2, or under 5 if that zero is sharp. The strongest peak of energy loss can lie far higher.", "The remaining notes are on the crystal's structure and ground state.", "A real form can lie above another if it is made at high pressure or temperature. DFT can also misrank two forms, as r²SCAN puts rutile above anatase, and hcp Co above bcc.", "Without a U, r²SCAN can turn an insulating sulfide or selenide with moments into a metal, as r²SCAN did GaV₄S₈ in our tests, though most such metals had no gap in HSE06 either.", "r²SCAN can give a metal moments that are too large, or that the real one lacks, and can choose the wrong order.", "r²SCAN's large moments on Cr made several metals' volumes over 5% too large in our tests.", "r²SCAN puts the magnetic metals Cr, Fe and Co too low in energy beside many of their compounds, so this crystal's energy above the hull may be too high."], "caution": "The crystal's structure or ground state is in some doubt; see the notes after the results.", "values": {"unscreened_plasma_energy_of_free_electrons_eV": 2.74, "least_unscreened_plasma_energy_over_polarisations_eV": 2.21, "polarisation_of_plasmon_and_onset": "along c", "lowest_plasmon_eV": 2.05, "interband_onset_eV": null, "width_of_clear_window_above_plasmon_eV": 0.0, "reflectance_percent": {"450 nm": 17, "550 nm": 17, "633 nm": 31, "650 nm": 36}, "permittivity_at_633_nm": {"ε1": -0.18, "ε2": 3.8}, "dip_in_reflectance": {"wavelength_nm": 500, "reflectance_percent": 15}, "interband_ε2": {"0.5 eV": 57, "0.75 eV": 25, "1 eV": 13, "1.25 eV": 9.5, "1.5 eV": 4.9, "2 eV": 3.7, "3 eV": 2.8, "5 eV": 9.3}, "plasmonic_quality_−ε1/ε2_at_633_nm": 0.05, "colour_CIELAB": {"L*": 51, "a*": 15, "b*": 6, "C*": 16}, "sunlight_absorbed_by_an_opaque_piece_percent": 54, "daylight_through_a_10_nm_film_percent": 71, "width_of_hyperbolic_range_eV": 0.0, "absorption_of_a_small_sphere_in_water_um2_per_um3": {"400 to 700 nm": 22, "700 to 1350 nm": 17}, "mean_interband_ε2_from_800_to_2500_nm": 18}, "structure": {"cell": {"a": 3.779, "c": 6.226}, "sites": [["Cr", "2a", 0, 0, 0], ["Se", "2c", "1/3", "2/3", 0.25]], "relaxed_in": "r²SCAN", "starting_structure": "a measured one from the Crystallography Open Database"}, "ground_state": {"method": "r²SCAN", "program": "dft", "energy_above_hull_meV_per_atom": 38, "magnetic_order": "ferromagnetic"}, "notes_on_the_results": {"notes": ["The free electrons' plasma energy is 2.74 eV (2.2 across c and 3.6 along c). The plasmon is given for light polarised along c, where the crystal conducts best. With the transitions between bands, the lowest plasmon lies at 2.05 eV, where that polarisation's ε₁ rises through zero and ε₂, with the free electrons' part, is 1.8. By axis, the lowest plasmons are: none under 8 eV (a zero at 1.91 eV is too damped) across c and 2.05 eV along c.", "Up to 8 eV, the mean ε₂ of the transitions between bands has a local peak of 9.4 at 5.0 eV. For light polarised along c, the ε₂ of the transitions between bands is already over 1 at 0.3 eV, the lowest energy that is looked at, so no onset is given. It is over 1 at the plasmon, so no clear window, in which it would stay under 1, opens there.", "At 633 nm, by axis, ε is 0.17 + 4.9i across c and −0.88 + 1.7i along c. Depending on the polarisation, it reflects 30% across c and 34% along c, a contrast of 4 points.", "Between 0.5 and 5 eV, a small sphere of it in water absorbs with its most prominent peak at 1.78 eV, where its cross-section for each volume is 60 μm² per μm³ and ε is −3.5 + 1.5i for the polarisation that absorbs most. The sphere's plasmon needs ε₁ near −3.5 and a small ε₂.", "From 7.59 eV to 7.82 eV, ε₁ is negative for one polarisation and positive for another, and that is the widest of several such stretches. But to count as hyperbolic it has to be larger in size than ε₂ in both, and no such range is 0.05 eV wide. Within that stretch it comes nearest at 7.69 eV, where ε is 0.51 + 6.8i across c and −0.48 + 7.0i along c.", "The remaining notes are on the crystal's structure and ground state.", "Its volume ends 7% larger than in the measured structure from which it began, which is beyond the usual error.", "Another structure of this formula, one built by analogy with a form of MnSe, in space group Fm-3m, lies 9 meV per atom below the crystal.", "The Cr ions lie on a symmetry axis and, by a rough count from the net moment, may have their d level partly filled, and no run started from a Jahn–Teller distortion that alternates from ion to ion. So r²SCAN could have missed a gap that needs such a distortion, or an order of the orbitals or charges."]}, "run_times": {"this_property": ["r²SCAN single point with independent-particle optics (4 atoms, 4,400 k-points, 33 empty bands, spin-polarised): 26 min on 4 vCPUs (AMD EPYC)."]}}